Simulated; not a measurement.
{"formula": "Ag14AuSn", "space_group": "Amm2", "property": "electric field gradients and quadrupole couplings", "method": {"name": "r²SCAN", "program": "dft", "known_error": "In our tests on 74 crystals, 83 quadrupole couplings of various elements lay typically 10% from the measured ones, and within 25% four times in five, though small ones can be far off."}, "notes": ["Spin–orbit coupling is left out, which can move the gradients at and beside Au and Sn. In our tests it moved some heavy elements' by next to nothing, and Bi's in Bi₂Se₃ by over half."], "caution": "Some of these results are doubtful; see the notes after them.", "structure": {"cell": {"a": 9.588, "b": 5.84, "c": 10.095}, "sites": [["Ag", "2a", 0, 0, -0.0004], ["Ag", "2a", 0, 0, 0.5], ["Ag", "4c", 0.2452, 0, 0.1652], ["Ag", "4c", 0.248, 0, 0.6666], ["Ag", "4d", 0, 0.2502, 0.2495], ["Ag", "4e", 0.5, 0.2495, 0.0817], ["Ag", "8f", 0.2454, 0.2486, 0.9173], ["Au", "2b", 0.5, 0, 0.8323], ["Sn", "2b", 0.5, 0, 0.3308]], "relaxed_in": "r²SCAN", "starting_structure": "a calculated one from the Alexandria database"}, "values": {"sites": null}, "ground_state": {"method": "r²SCAN", "program": "dft", "energy_above_hull_meV_per_atom": 13, "magnetic_order": "none"}, "notes_on_the_results": {"notes": ["The gradients are for atoms at rest. Vzz is the tensor's principal value of largest size, in 10²¹ V/m², and η its asymmetry. C_Q is the size of eQVzz/h, for ¹⁹⁷Au, which has spin 3/2 and Q = +547 mb (Stone, IAEA, INDC(NDS)-0833, 2021). A site's number counts its element's sites in the structure's order. None is given as a value, since a gradient at Au didn't settle.", "The gradient at Au didn't settle, since its Vzz of about −6.10 changes by 1.58 on a coarser mesh of k-points.", "Vzz at other sites: Ag1 −1.23, Ag2 −0.62, Ag3 −0.69 (with η = 0.95, so of unsure sign), Ag4 −1.60, Ag5 +0.17 (with η = 0.93, so of unsure sign), Ag6 −3.38, Ag7 −1.17, Sn −3.34 (with η = 0.83, so of unsure sign). Vzz at Ag2, Ag3, Ag5, Ag7 and Sn is unsure, since it changes much with the k-points.", "At another element's site that isn't called unsure, a coarser mesh of k-points may change the gradient by up to a quarter, or by 0.04 × 10²¹ V/m² where it is small."]}, "run_times": {"this_property": ["r²SCAN single point with electric field gradients, 2 runs (16 atoms, 800 eV cutoff): 63 s (336 k-points) and 1.7 min (847 k-points) on 16 vCPUs (AMD EPYC)."]}}